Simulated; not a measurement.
{"formula": "BaSr2Ga", "space_group": "Cmcm", "property": "electric field gradients and quadrupole couplings", "method": {"name": "r²SCAN", "program": "dft", "known_error": "In our tests on 74 crystals, none a known magnet or with a U, 83 quadrupole couplings lay typically 10% from the measured ones, but small ones can be far off, and in four salts with nearly degenerate d orbitals Fe's Mössbauer splittings were mostly 1.6 to 3 times too large."}, "notes": ["The gradients are for atoms at rest. Vzz is the tensor's principal value of largest size. A coupling is the size of eQVzz/h, for the isotope's tabulated quadrupole moment Q (Stone, IAEA, INDC(NDS)-0833, 2021).", "The gradients are those of the magnetic state, whose order, uneven filling of the orbitals or slight distortion can give a site a gradient or an asymmetry that the structure's symmetry forbids. Where it makes a site's atoms differ, the largest is given. An NQR line leaves out the hyperfine field of that order, which would split it."], "caution": "Some of these results are doubtful; see the notes after them.", "values": {"sites": {"Ba": {"Vzz_1e21_V_per_m2": -9.07, "asymmetry": 0.06, "isotope": "137Ba", "quadrupole_coupling_size_MHz": 51.8, "highest_NQR_line_MHz": 25.9}, "Sr": {"Vzz_1e21_V_per_m2": 3.18, "asymmetry": 0.57, "isotope": "87Sr", "quadrupole_coupling_size_MHz": 23.4, "highest_NQR_line_MHz": 3.8}, "Ga": {"Vzz_1e21_V_per_m2": -3.56, "asymmetry": 0.98, "isotope": "69Ga", "quadrupole_coupling_size_MHz": 14.7, "highest_NQR_line_MHz": 8.46}}}, "structure": {"cell": {"a": 5.71, "b": 13.974, "c": 8.708}, "sites": [["Ba", "4c", 0, 0.0499, 0.25], ["Sr", "8f", 0, 0.3377, 0.0379], ["Ga", "4c", 0, 0.8074, 0.25]], "relaxed_in": "r²SCAN", "starting_structure": "a calculated one from the Alexandria database"}, "ground_state": {"method": "r²SCAN", "program": "dft", "energy_above_hull_meV_per_atom": 29, "magnetic_order": "ferromagnetic", "kind_of_order_is_decided_in_this_method": false}, "notes_on_the_results": {"notes": ["By Löwdin's projections, Ga's p orbital along the axis of Vzz holds 0.95 electrons, and the two across it 0.86 each on average. These counts move charge from anions to cations, so they compare only between sites with like neighbours, and to about 0.03 electron. In our tests an imbalance of under 0.2 electron followed the gradient poorly.", "At Ba and Sr, a coarser mesh of k-points may change the gradient by up to a quarter, or by 0.04 × 10²¹ V/m² where it is small.", "Where the asymmetry is near 1, Vzz's sign and axis say little.", "The remaining notes are on the crystal's structure and ground state.", "The magnetic order is undecided, since a rougher run with opposed spins, which are slight within the atomic spheres, ended near or below parallel spins and wasn't followed up. DFT often gives a metal weak moments that the real one lacks, so this one's may not be real."]}, "run_times": {"this_property": ["r²SCAN single point with electric field gradients, 2 runs (8 atoms, spin-polarised): 63 s (1,344 k-points) and 72 s (576 k-points) on 16 vCPUs.", "r²SCAN single point (8 atoms, 300 k-points, spin-polarised): 45 s on 16 vCPUs (Intel Xeon).", "Together these used 48 vCPU-minutes."]}}